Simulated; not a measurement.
{"material": "amorphous SiO₂/largely crystalline HfO₂ with an oxide layer of 50% Be and 50% Mg, at 10.9×10¹⁴ cations/cm²", "family": "thinner and thicker dipole layers between amorphous silica and largely crystalline hafnia", "design": {"dopant": "Be", "codopant": "Mg", "share": 50, "cations": 12}, "added_cations_1e14_per_cm2": {"Be": 5.44, "Mg": 5.44}, "method": "Learned potentials made this structure. NEP89 quenched the two films, and PET-MAD relaxed them, and then, with every mass set to 25 u, melted the middle of the stack at 5000 K, held it at 3200 K for 4.5 ps, cooled it to 1400 K in 9 ps and then to 100 K, and relaxed it. r²SCAN at 500 eV (PAW, Γ point, dipole correction) then relaxed it for up to 12 steps, towards 0.12 eV/Å. Atoms tagged 0 stayed where the potentials put them, and those tagged 2 moved as one body. The undoped stacks' and crystalline oxides' values were calculated beforehand in the DFT code, with the same PAW files. A threshold shift is the vacuum step of a blank, which is the same stack with a layer of HfO₂, less this stack's. The blank's layer has as many cations as this one. What HSE06 adds to the blank is taken from a blank with eight. No cell was tested for whether bonds still join the silica to the hafnia.", "check_against_measurements": "At this dose the method failed its check. With La, Al and Y, mean shifts from the blank were 0.37 V off, where predicting no shift gives 0.29, though the three came out in the measured order. From the stack with no layer, which wasn't the check's zero, they were 0.20 V off. The measured values were interpolated or scaled from other doses, and the other elements and quantities are unchecked at this one. No measured shift was compared for Be. Measured with Mg alone, in other stacks: −0.2 V (Ritzenthaler et al., ICICDT 2015) and −0.5 V (Sato et al., VLSI Symposium 2008), both at unknown doses.", "limits": "There is no silicon channel, gate metal or fixed charge, and the layer was put at the interface by hand. The potentials have no explicit long-range electrostatics. PET-MAD's energies favour large dipoles more than r²SCAN's do, so it probably exaggerates differences between layers. The slab's free faces can set its gap. The melt's height is fixed by an assumed volume for each oxide, which the added thickness mostly repeats.", "note": "This is one small glass. Its step scatters from glass to glass by 0.6 to 1.2 V, depending on the layer, so only the mean of many is a prediction. A state's shares are as the DFT code divides it among the atoms, and another division would give other shares.", "zero_of_the_shifts": "The blank only adds HfO₂ to HfO₂, which should shift nothing, yet its vacuum step lies 0.41 ± 0.05 V from that of the stack with no layer, for an unknown cause. So the zero of these shifts is unsure by about that much, and those from the blank were mostly more negative than the measured ones. This layer's mean shift is negative from the blank and positive from the stack with no layer, so the calculation doesn't show which way it moves a threshold.", "threshold_shift_of_all_cells_V": {"mean": -0.399, "standard_error": 0.084, "cells": 128, "mean_from_the_stack_with_no_layer": 0.011}, "r2SCAN": {"vacuum_step_hafnia_less_silica_eV": -1.534, "slab_gap_eV": 3.429, "highest_filled_state_shares": {"O": 0.94, "Si": 0.0, "Hf": 0.01, "Be": 0.0, "Mg": 0.05}, "lowest_empty_state_shares": {"O": 0.39, "Si": 0.0, "Hf": 0.61, "Be": 0.0, "Mg": 0.0}, "threshold_shift_V": -0.183, "largest_force_left_eV_per_angstrom": 0.072, "dopants": {"Be": {"effective_coordination_number": 3.05, "oxygen_bond_angstrom": 1.564, "share_of_its_oxygens_on_Si": 0.5, "share_of_its_oxygens_on_Hf": 0.44}, "Mg": {"effective_coordination_number": 3.99, "oxygen_bond_angstrom": 2.033, "share_of_its_oxygens_on_Si": 0.45, "share_of_its_oxygens_on_Hf": 0.4}}, "Si_O_Si_bridges": 42, "oxygens_on_one_Si": 12, "O_O_bonds": 0}, "structure_from_the_learned_potentials": {"cell_angstrom": [10.5, 10.5, 28.0], "elements": "O O Si O O O O O O Si Si Si Si O O Si O Si O O O Si Si O O Si O O Si O O O O Si O Si Si O O Si O O O O O O O O Si O O O Si O O O O Si Si Si Si O Si Si O O O O O Si O O Hf O O Hf O Hf Hf O O O Hf Hf O O Hf O Hf O Hf O O O Hf O Hf O O O O O Hf O O O O O O O O O O O O O O O O Hf O O Hf Hf O O O Hf O O Hf Hf O O O Hf O O Hf Hf O Hf Hf Hf O Be Mg Mg O Mg Be Be Be O Be Mg Be O O O Mg Mg O O O O O O", "tags": "110010010100100011101110111010101001111001101001011001010110000100111010212121212121211122222212111112212222111211112111111211222211222212212122111111111111111111111111", "positions_angstrom": [[9.345, 2.352, 12.901], [4.312, 8.546, 9.681], [0.344, 5.976, 6.016], [9.718, 9.804, 5.204], [2.774, 2.37, 9.078], [4.152, 6.838, 7.702], [7.251, 0.693, 5.088], [9.081, 5.449, 11.411], [0.529, 8.757, 7.323], [2.999, 8.871, 10.587], [0.458, 9.596, 8.695], [3.5, 6.407, 6.275], [4.949, 4.508, 11.73], [6.832, 5.11, 6.566], [0.654, 3.058, 7.747], [5.507, 4.121, 6.434], [6.847, 10.415, 9.56], [6.923, 7.91, 12.001], [7.845, 5.344, 9.009], [6.113, 8.684, 7.708], [0.247, 2.328, 10.342], [4.314, 3.047, 9.234], [7.686, 5.464, 10.649], [4.323, 5.068, 5.819], [8.04, 9.02, 11.658], [9.592, 9.217, 11.292], [4.09, 3.464, 12.854], [5.189, 3.599, 7.942], [1.126, 2.085, 8.939], [5.562, 2.706, 5.562], [6.535, 4.407, 11.371], [8.28, 10.356, 7.292], [6.051, 0.699, 12.032], [6.818, 10.139, 7.975], [4.544, 0.043, 5.172], [2.476, 3.854, 13.171], [1.122, 4.306, 15.806], [3.507, 10.163, 11.5], [9.737, 9.134, 9.659], [5.759, 1.071, 5.725], [3.595, 9.379, 7.323], [6.863, 1.806, 15.292], [5.349, 2.015, 9.945], [9.48, 6.137, 6.945], [2.002, 5.042, 12.167], [8.721, 3.647, 7.296], [3.735, 7.748, 5.313], [1.778, 9.323, 9.634], [0.486, 8.895, 5.689], [8.048, 1.897, 10.7], [6.864, 6.873, 10.786], [1.92, 6.02, 6.493], [4.563, 8.34, 8.127], [6.316, 4.551, 14.814], [1.916, 9.595, 5.244], [4.138, 4.259, 10.325], [0.292, 7.362, 5.119], [4.86, 10.104, 12.449], [6.588, 1.173, 10.546], [8.717, 0.44, 5.82], [3.476, 9.358, 5.694], [0.119, 4.393, 5.537], [10.071, 3.192, 6.531], [9.551, 1.794, 11.351], [9.642, 1.796, 5.819], [0.574, 0.648, 8.319], [0.01, 8.25, 12.179], [9.922, 0.254, 11.725], [1.507, 2.562, 13.366], [8.234, 5.179, 7.433], [5.501, 8.652, 12.204], [5.866, 0.78, 7.322], [6.662, 5.879, 21.385], [3.432, 7.01, 15.391], [4.914, 6.993, 21.094], [6.908, 6.852, 17.532], [6.661, 4.506, 22.857], [4.933, 4.379, 18.722], [1.415, 3.216, 22.485], [8.039, 9.553, 14.538], [3.164, 4.507, 22.856], [3.408, 1.97, 15.314], [8.414, 8.466, 22.481], [3.273, 1.715, 17.235], [1.416, 9.721, 20.898], [1.467, 0.555, 17.305], [8.443, 4.237, 18.754], [10.196, 5.682, 19.178], [3.162, 5.879, 21.382], [3.163, 9.756, 22.857], [10.164, 0.633, 21.381], [10.163, 4.509, 22.858], [3.164, 2.066, 22.912], [6.664, 7.316, 22.91], [1.649, 9.599, 18.754], [1.415, 4.47, 20.901], [8.305, 0.902, 14.335], [8.841, 7.817, 18.126], [5.051, 3.108, 17.082], [4.982, 0.559, 17.306], [4.912, 6.066, 17.555], [8.412, 4.471, 20.902], [8.414, 3.215, 22.485], [10.176, 0.073, 19.117], [10.164, 2.068, 22.909], [3.163, 7.315, 22.907], [4.914, 1.744, 21.094], [10.164, 7.318, 22.909], [2.348, 4.63, 14.697], [1.013, 7.819, 18.033], [10.243, 3.013, 18.917], [8.412, 9.72, 20.897], [8.379, 0.367, 17.244], [3.12, 3.163, 18.727], [8.466, 2.901, 17.136], [3.193, 0.448, 19.253], [8.413, 6.995, 21.093], [3.004, 5.621, 19.199], [6.681, 3.152, 18.973], [6.674, 1.736, 17.488], [3.281, 8.265, 19.289], [1.265, 3.037, 16.831], [10.137, 1.551, 17.378], [6.663, 0.63, 21.384], [1.093, 6.904, 13.958], [6.504, 7.592, 15.761], [10.163, 9.759, 22.85], [1.415, 8.466, 22.481], [4.913, 9.717, 20.9], [1.415, 1.747, 21.094], [8.26, 9.607, 18.803], [1.404, 4.263, 18.778], [4.914, 4.468, 20.899], [6.664, 2.066, 22.91], [6.664, 9.757, 22.856], [4.914, 8.463, 22.483], [1.463, 5.455, 16.942], [8.413, 1.746, 21.093], [3.163, 0.63, 21.385], [3.015, 7.038, 17.565], [1.413, 6.996, 21.092], [4.752, 9.608, 18.751], [10.163, 5.881, 21.385], [4.914, 3.215, 22.483], [4.514, 5.911, 12.439], [10.185, 7.056, 18.347], [5.169, 2.983, 14.987], [5.603, 6.279, 14.404], [3.399, 9.034, 17.09], [2.518, 0.822, 13.929], [10.462, 2.642, 14.063], [3.055, 6.25, 11.929], [0.991, 8.402, 13.494], [6.756, 5.624, 19.277], [7.36, 8.204, 14.643], [8.095, 4.208, 15.54], [2.279, 6.356, 14.658], [4.36, 10.309, 13.946], [7.193, 7.218, 13.435], [6.669, 0.446, 19.245], [0.14, 6.2, 12.31], [3.363, 8.991, 15.099], [2.602, 7.574, 11.431], [10.261, 4.098, 14.941], [1.736, 9.553, 14.129], [9.982, 1.494, 15.232], [8.257, 5.413, 17.112], [6.446, 8.505, 18.612]]}, "structure_after_r2SCAN": {"cell_angstrom": [10.5, 10.5, 28.0], "elements": "O O Si O O O O O O Si Si Si Si O O Si O Si O O O Si Si O O Si O O Si O O O O Si O Si Si O O Si O O O O O O O O Si O O O Si O O O O Si Si Si Si O Si Si O O O O O Si O O Hf O O Hf O Hf Hf O O O Hf Hf O O Hf O Hf O Hf O O O Hf O Hf O O O O O Hf O O O O O O O O O O O O O O O O Hf O O Hf Hf O O O Hf O O Hf Hf O O O Hf O O Hf Hf O Hf Hf Hf O Be Mg Mg O Mg Be Be Be O Be Mg Be O O O Mg Mg O O O O O O", "tags": "110010010100100011101110111010101001111001101001011001010110000100111010212121212121211122222212111112212222111211112111111211222211222212212122111111111111111111111111", "positions_angstrom": [[9.367, 2.402, 12.807], [4.301, 8.533, 9.677], [0.344, 5.976, 6.016], [9.718, 9.804, 5.204], [2.783, 2.368, 9.056], [4.152, 6.838, 7.702], [7.251, 0.693, 5.088], [9.076, 5.538, 11.391], [0.529, 8.757, 7.323], [3.024, 8.986, 10.571], [0.458, 9.596, 8.695], [3.5, 6.407, 6.275], [4.985, 4.624, 11.577], [6.832, 5.11, 6.566], [0.654, 3.058, 7.747], [5.507, 4.121, 6.434], [6.83, 10.452, 9.544], [6.907, 8.002, 11.849], [7.88, 5.371, 8.99], [6.113, 8.684, 7.708], [0.274, 2.388, 10.304], [4.301, 3.064, 9.202], [7.7, 5.543, 10.603], [4.323, 5.068, 5.819], [8.005, 9.117, 11.51], [9.565, 9.271, 11.216], [4.158, 3.574, 12.669], [5.189, 3.599, 7.942], [1.137, 2.085, 8.92], [5.562, 2.706, 5.562], [6.564, 4.476, 11.27], [8.28, 10.356, 7.292], [6.112, 0.807, 11.973], [6.818, 10.139, 7.975], [4.544, 0.043, 5.172], [2.547, 3.976, 12.935], [1.198, 4.53, 15.489], [3.58, 10.332, 11.35], [9.715, 9.115, 9.594], [5.759, 1.071, 5.725], [3.595, 9.379, 7.323], [6.96, 1.97, 15.0], [5.347, 2.069, 9.93], [9.48, 6.137, 6.945], [2.051, 5.173, 11.955], [8.721, 3.647, 7.296], [3.735, 7.748, 5.313], [1.773, 9.346, 9.63], [0.486, 8.895, 5.689], [8.077, 1.975, 10.574], [6.845, 6.947, 10.648], [1.92, 6.02, 6.493], [4.563, 8.34, 8.127], [6.361, 4.722, 14.531], [1.916, 9.595, 5.244], [4.144, 4.347, 10.203], [0.292, 7.362, 5.119], [4.906, 10.249, 12.337], [6.617, 1.251, 10.484], [8.717, 0.44, 5.82], [3.476, 9.358, 5.694], [0.119, 4.393, 5.537], [10.071, 3.192, 6.531], [9.553, 1.843, 11.267], [9.642, 1.796, 5.819], [0.574, 0.648, 8.319], [-0.031, 8.297, 12.101], [9.946, 0.302, 11.596], [1.566, 2.703, 13.1], [8.234, 5.179, 7.433], [5.504, 8.762, 12.142], [5.866, 0.78, 7.322], [6.851, 6.104, 20.993], [3.584, 7.153, 15.074], [5.102, 7.218, 20.702], [7.086, 7.071, 17.198], [6.85, 4.731, 22.465], [5.094, 4.585, 18.352], [1.604, 3.441, 22.093], [8.233, 9.595, 14.269], [3.353, 4.732, 22.464], [3.479, 2.182, 15.022], [8.602, 8.691, 22.089], [3.474, 1.908, 16.927], [1.605, 9.946, 20.506], [1.669, 0.788, 16.982], [8.615, 4.455, 18.369], [10.356, 5.914, 18.785], [3.351, 6.104, 20.99], [3.351, 9.981, 22.465], [10.352, 0.858, 20.989], [10.352, 4.734, 22.466], [3.352, 2.291, 22.52], [6.852, 7.541, 22.518], [1.846, 9.796, 18.371], [1.603, 4.695, 20.509], [8.522, 0.94, 14.415], [9.018, 8.038, 17.716], [5.202, 3.287, 16.747], [5.164, 0.736, 16.947], [5.073, 6.264, 17.21], [8.6, 4.696, 20.51], [8.602, 3.44, 22.092], [10.329, 0.299, 18.719], [10.352, 2.292, 22.517], [3.351, 7.54, 22.515], [5.102, 1.969, 20.702], [10.352, 7.544, 22.517], [2.473, 4.775, 14.437], [1.177, 8.034, 17.683], [10.397, 3.243, 18.618], [8.6, 9.945, 20.505], [8.568, 0.545, 16.712], [3.279, 3.39, 18.376], [8.643, 3.089, 16.781], [3.4, 0.648, 18.882], [8.601, 7.22, 20.701], [3.166, 5.839, 18.83], [6.851, 3.392, 18.607], [6.817, 1.971, 17.13], [3.472, 8.457, 18.942], [1.354, 3.293, 16.541], [10.354, 1.785, 17.072], [6.852, 0.855, 20.992], [1.134, 6.997, 13.852], [6.515, 7.845, 15.504], [10.351, 9.984, 22.458], [1.603, 8.691, 22.089], [5.102, 9.942, 20.508], [1.603, 1.972, 20.702], [8.454, 9.834, 18.384], [1.558, 4.482, 18.42], [5.103, 4.693, 20.507], [6.853, 2.291, 22.518], [6.852, 9.982, 22.464], [5.102, 8.688, 22.091], [1.573, 5.699, 16.592], [8.602, 1.972, 20.701], [3.352, 0.855, 20.993], [3.171, 7.225, 17.234], [1.602, 7.221, 20.7], [4.938, 9.788, 18.377], [10.351, 6.106, 20.993], [5.103, 3.44, 22.091], [4.548, 6.034, 12.258], [10.352, 7.261, 17.924], [5.273, 3.117, 14.614], [5.59, 6.452, 14.224], [3.508, 9.238, 16.768], [2.484, 0.966, 13.768], [10.568, 2.777, 13.82], [3.096, 6.388, 11.788], [1.019, 8.481, 13.329], [6.938, 5.85, 18.9], [7.444, 8.321, 14.387], [8.178, 4.421, 15.133], [2.39, 6.482, 14.428], [4.367, 10.489, 13.805], [7.248, 7.285, 13.249], [6.914, 0.683, 18.84], [0.163, 6.275, 12.225], [3.406, 9.118, 14.794], [2.632, 7.778, 11.539], [10.363, 4.292, 14.6], [1.744, 9.671, 13.918], [10.324, 1.657, 15.001], [8.407, 5.619, 16.71], [6.654, 8.726, 18.292]]}, "run_times": ["melt and quench of 2 cells with the learned potential PET-MAD, 64 runs (168 atoms): 2,767 to 6,503 s each on 4 vCPUs (AMD EPYC, Intel Xeon).", "r²SCAN relaxation, 128 runs (168 atoms): 121 to 727 s each on 16 vCPUs (AMD EPYC, Intel Xeon).", "HSE06 single point, 4 runs (168 atoms): 395 to 955 s each on 16 vCPUs (AMD EPYC, Intel Xeon)."]}